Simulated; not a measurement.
{"formula": "TiRh6Ir", "space_group": "Fm-3m", "property": "orbital make-up of the electronic states", "method": {"name": "r²SCAN, with Löwdin's projections of the states", "program": "our DFT code", "known_error": "In our tests on 61 crystals, our DFT code and VASP agreed within 0.05 eV on a centre and 1 point on a share nine times in ten, but another choice of orbitals often changes a share by 10 to 60% of itself, and typically moves a centre by 0.1 eV, or by 0.3 for an early metal's d and 0.7 for a metal's p."}, "notes": ["Our DFT code projects the states on free atoms' orbitals, made orthogonal by Löwdin's method, and our own script averages over energy, so counts and shares are approximate.", "A shell's centre is the mean energy of the middle 80% of its filled states, over all its element's atoms, and its marks are the means around their 10% and 90% points. Its count includes its share of the bonds, so a formally empty shell has one too.", "Energies are from the Fermi level, and states are counted down to −12 eV, or −17 for Ti 3d. A shell may have gaps between its marks, so its centre is a mean and needn't be a level. Weight in a distant band can pull a mark far out, and the centre too.", "Densities of states are of both spins, and are converged to about 5%, except beside narrow peaks and in dips. Those at the Fermi level are averaged over about 0.1 eV, so beside a steep edge they take in its tail.", "The rest of the states lies in shells that aren't named, such as most elements' outer s, or in no orbital, as between the atoms. Most metals' empty p shells aren't projected on, so their neighbours' counts and shares take in part of that weight.", "These states are calculated without spin–orbit coupling, which would split Ir 5d."], "values": {"filled_shells": {"Ti 3d": {"electrons_per_atom": 2.7, "centre_eV": -2.76, "lower_mark_eV": -5.2, "upper_mark_eV": -0.6}, "Rh 4d": {"electrons_per_atom": 8.2, "centre_eV": -3.12, "lower_mark_eV": -5.5, "upper_mark_eV": -0.9}, "Ir 5d": {"electrons_per_atom": 7.8, "centre_eV": -3.6, "lower_mark_eV": -5.9, "upper_mark_eV": -0.8}}, "states_at_the_fermi_level_per_eV_per_atom": 0.73, "mean_states_per_eV_per_atom_in_ranges_from_the_fermi_level": {"−1.5 to 0 eV": 1.08, "−0.3 to 0 eV": 0.9, "0 to 0.3 eV": 0.81, "0 to 1.5 eV": 0.97}, "shares_at_the_fermi_level_percent": {"Rh 4d": 72, "Ir 5d": 14, "Ti 3d": 6, "the rest": 8}, "states_at_the_fermi_level_per_eV_per_atom_of_its_element": {"Ti 3d": 0.36, "Rh 4d": 0.7, "Ir 5d": 0.8}}, "structure": {"cell": {"a": 7.627}, "sites": [["Ti", "4a", 0, 0, 0], ["Rh", "24d", 0, 0.25, 0.25], ["Ir", "4b", 0.5, 0.5, 0.5]], "relaxed_in": "r²SCAN", "starting_structure": "a calculated one from the Open Quantum Materials Database"}, "ground_state": {"method": "r²SCAN", "program": "our DFT code", "energy_above_hull_meV_per_atom": 0, "magnetic_order": "none"}, "notes_on_the_results": {"notes": ["Within 1.5 eV of the Fermi level the density of states, per eV and atom and averaged over about 0.1 eV, is highest (1.38) at −1.15 eV. Within 1.5 eV of the Fermi level it is lowest (0.68) at +1.15 eV."]}, "run_times": {"this_property": ["Our DFT code, r²SCAN single point with density of states (8 atoms, 8×8×8 k-mesh, 15×15×15 k-mesh for the density of states): 21 s on 4 vCPUs (AMD EPYC)."]}}